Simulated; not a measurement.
{"formula": "RbH2I3O9", "space_group": "P1", "property": "surface energy and band edges", "of": {"face": "(1 0 0)", "terminations": ["H, with O at 0.10 Å beneath it as cut", "H, with O at 0.18 Å beneath it as cut"]}, "method": {"name": "r²SCAN on a slab", "program": "dft"}, "notes": ["The cut breaks 9.8 Rb–O (2.99 to 3.19 Å) bonds per nm², besides 3.3 H–O (1.63 to 1.75 Å) contacts, for the two new faces together.", "The slab's two sides differ, so its energy and stress are their means, and any pair of numbers is in the order of the terminations.", "The slab is bare and stoichiometric. A learned potential (PET-OMat) chose its cut.", "The values leave out spin–orbit coupling.", "The remaining notes are on the crystal's structure and ground state.", "The gap in r²SCAN is typically 20 to 30% too narrow, by our tests."], "caution": "Some of these results are doubtful; see the notes after them.", "values": {"mean_surface_energy_J_per_m2": null, "ionisation_energy_eV": null, "electron_affinity_eV": null}, "structure": {"cell": {"a": 7.482, "b": 7.591, "c": 8.245, "alpha": 77.96, "beta": 85.04, "gamma": 82.76}, "sites": [["Rb", "1a", 0, 0, 0], ["Rb", "1a", 0.2767, 0.63, 0.3044], ["H", "1a", 0.1271, 0.8703, 0.6398], ["H", "1a", 0.1652, 0.3113, 0.6815], ["H", "1a", 0.5654, 0.2275, 0.4782], ["H", "1a", 0.7156, 0.4057, 0.8189], ["I", "1a", 0.2992, 0.5148, 0.8151], ["I", "1a", 0.4918, 0.1343, 0.2321], ["I", "1a", 0.5409, 0.9434, 0.8007], ["I", "1a", 0.7482, 0.6876, 0.4878], ["I", "1a", 0.7844, 0.5016, 0.0652], ["I", "1a", 0.9771, 0.1483, 0.4664], ["O", "1a", 0.0022, 0.5773, 0.0563], ["O", "1a", 0.0472, 0.355, 0.5002], ["O", "1a", 0.1034, 0.0015, 0.6488], ["O", "1a", 0.1792, 0.6534, 0.6457], ["O", "1a", 0.2297, 0.287, 0.7861], ["O", "1a", 0.2734, 0.0584, 0.2426], ["O", "1a", 0.3763, 0.7886, 0.9009], ["O", "1a", 0.4482, 0.2426, 0.4249], ["O", "1a", 0.4534, 0.3532, 0.0944], ["O", "1a", 0.5212, 0.4798, 0.7162], ["O", "1a", 0.5509, 0.851, 0.4999], ["O", "1a", 0.5955, 0.0179, 0.985], ["O", "1a", 0.6788, 0.6124, 0.308], ["O", "1a", 0.7409, 0.7832, 0.7954], ["O", "1a", 0.7581, 0.1626, 0.5759], ["O", "1a", 0.8251, 0.2812, 0.2043], ["O", "1a", 0.8308, 0.3875, 0.8754], ["O", "1a", 0.9103, 0.8381, 0.3819]], "relaxed_in": "r²SCAN", "starting_structure": "a measured one from the Crystallography Open Database", "slab": {"atoms": 90, "thickness_A": 22.2, "surface_cell": {"a": 7.59, "b": 8.24, "gamma": 78.0}}}, "ground_state": {"method": "r²SCAN", "program": "dft", "energy_above_hull_meV_per_atom": 0, "magnetic_order": "none"}, "notes_on_the_results": {"notes": ["As cut, the slab has an electric field inside, from a polar cut or from charge that passes between its sides, and it wasn't relaxed. Another termination of this face needn't have one. Such a field tilts a slab's levels, and makes its energy depend on its thickness. So its figures are unreliable, and none is given as a value."], "on_the_method": {"known_error": "None applies, since it gives no value."}}, "run_times": {"this_property": ["The learned potential PET-OMat, first guess at the structure, which DFT may not use (30 atoms): 16 s on 4 vCPUs (AMD EPYC).", "The learned potential PET-OMat, screening and relaxations of candidate slabs, 6 runs: from 3.6 min (at most 128 atoms, 1 face) to 21 min (at most 128 atoms, 13 faces) on 16 vCPUs (AMD EPYC), summing to 50 min.", "r²SCAN single point, 27 runs: from 10 s (30 atoms, 3×3×3 k-mesh) to 11 min (180 atoms, 28 k-points, cell with vacuum) on 16 vCPUs, summing to 52 min.", "r²SCAN relaxation in a fixed cell, 4 runs (9 k-points, cell with vacuum): from 57 s (60 atoms, 10 steps) to 2.3 min (90 atoms, 11 steps) on 16 vCPUs (AMD EPYC), summing to 7.3 min.", "r²SCAN single point with band energies, 3 runs: from 11 s (30 atoms, 3×3×3 k-mesh, bands at 1 k-point) to 1.7 min (90 atoms, 9 k-points, bands at 20 k-points, cell with vacuum) on 16 vCPUs (AMD EPYC), summing to 3.3 min.", "r²SCAN single point with band energies (30 atoms, 18 k-points, bands at 1 k-point): 25 s on 4 vCPUs (AMD EPYC).", "HSE06 single point with band energies (30 atoms, 18 k-points, bands at 4 k-points): 58 s on 16 vCPUs (AMD EPYC).", "HSE06 single point, 2 runs (60 atoms, 4 k-points, cell with vacuum): 47 to 62 s each on 16 vCPUs (AMD EPYC).", "Together these used 31 vCPU-hours.", "These runs were for 10 cuts of its faces together."]}}